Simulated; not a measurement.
{"formula": "Ba2MgPuO6", "space_group": "Fm-3m", "property": "orbital make-up of the electronic states", "method": {"name": "r²SCAN+U (U = 1 eV on Pu), with Löwdin's projections of the states", "program": "dft", "known_error": "We haven't tested it with a U on an f shell, and without a U another choice of orbitals often changes a share by 10 to 60% of itself, and typically moves a centre by 0.1 eV, or by 0.3 for an early metal's d and 0.7 for a metal's p."}, "notes": ["The DFT code projects the states on free atoms' orbitals, made orthogonal by Löwdin's method, and our own script averages over energy, so counts and shares are approximate.", "A shell's centre is the mean energy of the middle 80% of its filled states, over all its element's atoms, and its marks are the means around their 10% and 90% points. Its count includes its share of the bonds, so a formally empty shell has one too.", "What a shell has below the lowest energy that is counted, as in the 2s bands of N, O and F, is left out, so its count can be short.", "Energies are from the valence-band top, and states are counted down to −12 eV, or −17 for Ba 5p. A shell may have gaps between its marks, so its centre is a mean and needn't be a level. Weight in a distant band can pull a mark far out, and the centre too.", "The U lowers the filled states of the shell that it acts on and raises the empty ones, so these figures depend on its size.", "In reality the 5f states of Pu are much changed by spin–orbit coupling and by correlation, which are left out, so their figures are only a rough guide.", "The shares of the highest filled and the lowest empty state are means over any states that are degenerate with them. Those within 0.3 eV can differ, since a flatter band nearby can outweigh that state.", "The rest of the states lies in shells that aren't named, such as most elements' outer s, or in no orbital, as between the atoms. Most metals' empty p shells aren't projected on, so their neighbours' counts and shares take in part of that weight.", "The empty d shell of Ba is projected on for the shares, and not for the counts.", "The d shells of Ba and Pu are wide enough to take in part of the neighbours' states, so their weight in the filled states can be too high.", "These states are calculated without spin–orbit coupling, which would split Ba 5p.", "The remaining notes are on the crystal's structure and ground state.", "With spin–orbit coupling a gap in r²SCAN+U is usually too narrow, so it needn't be nearer the real one than the gap without.", "r²SCAN+U can choose the wrong magnetic order, or give one to a crystal that really has none."], "caution": "The crystal's structure or ground state is in some doubt; see the notes after the results.", "values": {"filled_shells": {"Ba 5p": {"electrons_per_atom": 5.9, "centre_eV": -11.3, "lower_mark_eV": -11.6, "upper_mark_eV": -10.3}, "Pu 6d": {"electrons_per_atom": 1.8, "centre_eV": -3.59, "lower_mark_eV": -8.1, "upper_mark_eV": -2.9}, "Pu 5f": {"electrons_per_atom": 4.7, "centre_eV": -2.2, "lower_mark_eV": -3.2, "upper_mark_eV": -0.5}, "O 2p": {"electrons_per_atom": 4.9, "centre_eV": -2.48, "lower_mark_eV": -4.0, "upper_mark_eV": -1.0}}, "shares_within_0.3_eV_of_the_valence_band_top_percent": {"Pu 5f": 54, "O 2p": 40, "Ba 5d": 4, "the rest": 2}, "shares_within_0.3_eV_of_the_conduction_band_bottom_percent": {"Pu 5f": 79, "O 2p": 16, "Ba 5d": 2, "the rest": 2}, "shares_of_the_highest_filled_state_percent": {"Pu 5f": 52, "O 2p": 44, "Ba 5d": 3, "the rest": 2}, "shares_of_the_lowest_empty_state_percent": {"Pu 5f": 83, "O 2p": 12, "Ba 5d": 3, "the rest": 2}}, "structure": {"cell": {"a": 8.347}, "sites": [["Ba", "8c", 0.25, 0.25, 0.25], ["Mg", "4a", 0, 0, 0], ["Pu", "4b", 0.5, 0.5, 0.5], ["O", "24e", 0.2527, 0, 0]], "relaxed_in": "r²SCAN+U (U = 1 eV on Pu)", "starting_structure": "a calculated one from the Alexandria database"}, "ground_state": {"method": "r²SCAN+U", "program": "dft", "energy_above_hull_meV_per_atom": 0, "magnetic_order": "antiferromagnetic"}, "notes_on_the_results": {"notes": ["The highest energy at which Ba 5p holds most of the states is −11.02 eV, and the next band begins 5.95 eV above that.", "The remaining notes are on the crystal's structure and ground state.", "The ground state's moments on plutonium are the spins alone, without the orbital moments that spin–orbit coupling brings. The real moments on plutonium, and their order, may be quite different, or they may vanish.", "An order of the f orbitals strains the crystal by up to 0.4%, which is averaged out in the structure that is given.", "The electrons with a U may settle in several states, and this is the lowest that a search found in this cell."]}, "run_times": {"this_property": ["r²SCAN+U single point with density of states, 2 runs (20 atoms, 75 k-points, 700-point k-mesh for the density of states, spin-polarised): 74 to 80 s each on 16 vCPUs (AMD EPYC).", "Of these, the runs added for the analysis of the shells (methods run: r²SCAN+U) used 21 vCPU-minutes.", "Of these, the runs added for the analysis of the band edges (methods run: r²SCAN+U) used 20 vCPU-minutes.", "A calculation may also rest on runs that weren't added for it."]}}